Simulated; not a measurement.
{"formula": "GdSnGe", "space_group": "Cmcm", "property": "Bader charges", "method": {"name": "r²SCAN, with Bader's analysis of the density", "program": "our DFT code", "known_error": "In our tests on over 100 crystals, our DFT code's and VASP's mean charges of an element differed by 0.01 e in the median, and by about 0.3 e at most, in perchlorates, where our DFT code's match a calculation with all the electrons."}, "notes": ["A Bader charge is not an oxidation state: in a salt it's usually smaller, and in an alloy it also counts how the atoms share the space.", "Our own script averages the atoms' charges, and gives any maximum of the density on a bond between two like atoms of a non-metal or metalloid to those atoms.", "Electrons between the atoms, as in an electride, count as an atom's unless the density has a maximum there.", "The values leave out spin–orbit coupling.", "The remaining notes are on the crystal's structure and ground state.", "r²SCAN can choose the wrong magnetic order in a metal."], "values": {"mean_charges_e": {"Gd": 1.47, "Sn": -0.5, "Ge": -0.98}, "mean_basin_volumes_Å3": {"Gd": 18.9, "Sn": 28.6, "Ge": 25.7}}, "structure": {"cell": {"a": 4.272, "b": 16.996, "c": 4.035}, "sites": [["Gd", "4c", 0, 0.0964, 0.25], ["Sn", "4c", 0, 0.7433, 0.25], ["Ge", "4c", 0, 0.4517, 0.25]], "relaxed_in": "r²SCAN", "starting_structure": "a calculated one from the Materials Project"}, "ground_state": {"method": "r²SCAN", "program": "our DFT code", "energy_above_hull_meV_per_atom": 0, "magnetic_order": "antiferromagnetic"}, "run_times": {"this_property": ["Our DFT code, r²SCAN single point with Bader charges (6 atoms, 576 k-points, spin-polarised): 3.5 min on 4 vCPUs (Intel Xeon)."]}}